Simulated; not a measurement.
{"formula": "LiNbO2", "space_group": "R3m", "property": "point defect", "of": {"defect": "Nb vacancy"}, "method": {"name": "HSE06 supercell at one k-point, with the atoms held where r²SCAN left them after a search in PBEsol, and corrected for its size", "program": "VASP 6.6.1, with our DFT code for the band gap and the permittivities, and pydefect 0.10.1 for the correction"}, "notes": ["Charges from +3 to −3 were calculated, in a supercell of 80 atoms whose images lie 9.9 Å apart. There, at one mean-value k-point, away from Γ, VASP relaxed 22 defect structures with PBEsol, and then, with r²SCAN, the best at each charge that the defect held. A relaxation stops, often at its first step in the second functional, once it is predicted to gain under 4 meV more in the first or 8 meV in the second, and that gain is counted. One that runs out of steps may have up to 50 meV left. The size correction (after Kumagai and Oba) uses a static permittivity of 8.3 to 18.1 by axis.", "Each charge's spin was chosen at a k-point that splits degenerate levels, and in PBEsol unless another came close there, so a higher one may be the true one. Only the nearest neighbours are listed, so longer bonds may be left out.", "In such a compound of Nb, HSE06's gap may be too wide as well as too narrow, and the levels' depths err with it.", "The remaining notes are on the crystal's structure and ground state.", "The gap in r²SCAN is typically 20 to 30% too narrow, by our tests."], "caution": "Some of these results are doubtful; see the notes after them.", "values": {"host_band_gap_eV": 2.45, "stable_charges": null, "transition_levels": [{"charges": "+1/0", "above_valence_band_eV": null, "below_conduction_band_eV": null}, {"charges": "0/-1", "above_valence_band_eV": null, "below_conduction_band_eV": null}, {"charges": "-1/-3", "above_valence_band_eV": null, "below_conduction_band_eV": null}]}, "structure": {"cell": {"a": 2.896, "c": 15.904}, "sites": [["Li", "3a", 0, 0, 0], ["Nb", "3a", 0, 0, 0.1717], ["O", "3a", 0, 0, 0.4216], ["O", "3a", 0, 0, 0.5889]], "relaxed_in": "r²SCAN", "starting_structure": "a calculated one from the Alexandria database"}, "ground_state": {"method": "r²SCAN", "program": "our DFT code", "energy_above_hull_meV_per_atom": 26, "magnetic_order": "none"}, "notes_on_the_results": {"notes": ["VASP then ran HSE06 on four of the defect's structures and on the perfect cell, with the atoms held. Those are the states that were stable in r²SCAN or might become so, and the hybrid hasn't tested any other charge. The valence-band top is the perfect cell's highest level, moved by r²SCAN's step from its k-point to the true top, and the gap of 2.4 eV is HSE06's by our DFT code.", "The study in r²SCAN has these doubts. A separate search, for the crystal's doping limits, found this defect lower, with a formation energy at the valence-band top of 3.71 eV at a charge of −2, 7.46 eV at −4 and 9.93 eV at −5. So which charges are stable isn't settled, nor is any level or energy that this undercuts. Two or more of the vacancy's holes can bond the anions around it in many ways, and the search began from few of those. In our tests on cations' vacancies a wider one lowered some states by over 1 eV, and changed the stable charges of 25 of 38, mostly by adding a positive one low in the gap. So at the charges that hold that many holes the energy may be too high, and a stable charge or a level may be missing or wrong. Whether a charge more positive than −2 is stable isn't known, since that turns on an energy that this method can't give. The hybrid ran only on its structures, so a level beside a charge of −1, −2, −3, −4 and −5 isn't settled here either.", "As the Fermi level rises through the gap, the defect's charge seems to go from +1 to 0, then −1, then −3. (+1/0) isn't settled, and came out 0.27 eV above the valence-band top and 2.18 eV below the conduction-band bottom. (0/−1) isn't settled, and came out 0.58 eV above the valence-band top and 1.86 eV below the conduction-band bottom. (−1/−3) isn't settled: at a charge of −2, the search for a trapped hole found only one that has at most a quarter of its orbital on any one atom, and whose depth this method can't give. Such a carrier can still be a small polaron that one atom shares with its neighbours. By r²SCAN or r²SCAN+rVV10, with the self-interaction taken out, most that we examined had over two thirds of their orbital on seven atoms. Whatever that state's energy, the charges −1 and −3 cross 1.44 eV above the valence-band top and 1.00 eV below the conduction-band bottom. The charge of −1 may not be stable at all, since the state at a charge of −2 may lie lower.", "Counting from the valence-band top, the study from r²SCAN's energies, in the same gap, has (+1/0) at 0.14 eV; (0/−1) at 0.46 eV; (−1/−3) unsettled at 1.32 eV. Not all of that study's levels are settled.", "At a charge of +1, its 6 nearest O (at first 2.14 Å away) move about 0.1 Å outwards. At a charge of 0, with one unpaired electron and 70% of the atoms' spin on two Nb, its 6 nearest O (at first 2.14 Å away) move about 0.1 Å outwards. At a charge of −1, with two unpaired electrons and 85% of the atoms' spin on six Nb, its 6 nearest O (at first 2.14 Å away) move about 0.1 Å outwards. At a charge of −3, one Li atom nearby moves 1.1 Å towards the site, and then has 3 O at 1.84 Å.", "In r²SCAN another spin lay about as low at a charge of −3. The hybrid wasn't run with that spin, so such a charge may be more stable than it seems here.", "The remaining notes are on the crystal's structure and ground state.", "The crystal lies 26 meV per atom above another structure of this formula, a measured one (COD 1008671) in space group P6_3/mmc."], "on_the_method": {"known_error": "This sort of defect wasn't checked systematically, but donors' levels deeper than 0.1 eV were 0.3 eV from measured ones on average, and anion vacancies' 0.5 eV."}}, "run_times": {"this_property": ["Our DFT code, r²SCAN single point (4 atoms, 256 k-points): 6 s on 4 vCPUs (AMD EPYC).", "Our DFT code, HSE06 single point with band energies (4 atoms, 256 k-points, bands at 2 k-points): 16 s on 16 vCPUs (AMD EPYC).", "Our DFT code, r²SCAN single point with band energies (4 atoms, 500 k-points, bands at 4 k-points): 5 s on 4 vCPUs (AMD EPYC).", "Our DFT code, r²SCAN DFPT Γ-point phonons, permittivity and Born charges with their ground state (4 atoms, 400 k-points, further k-points of its own for the field's response): 21 s on 4 vCPUs (AMD EPYC).", "pydefect, finite-size charge corrections, 50 runs: 2 to 8 s each on 4 vCPUs, summing to 2.5 min.", "Its runs, timed or not, include those on the perfect crystal, and the semilocal search for the defect's structures."]}}